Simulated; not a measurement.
{"subject": "A step of wet etching: the Si–H bond of SiF₃–H, attacked in water by water, helped by H₃PO₄, with 3 further water molecules", "context": "The molecule can be a dissolved product of etching. The etchant is met in hot phosphoric acid. Clusters and etchants are crossed systematically, so this needn't be a workable etch, and one step's rate isn't a film's etch rate.", "cluster_smiles": "F[Si:1](F)(F)[H:2]", "etchant_smiles": "[OH2:3].OP(O)(O)=O", "numbered_atoms": "1 is the centre, 2 leaves it, and 3 or an atom like it attacks. Protons on N, O, S and halogens are free to move, so the names are of the starting forms.", "total_charge": 0, "method": {"search": "A learned potential (OrbMol-v2), with a correction for the solvent that we fitted to DFT, searched at random for the complexes, intermediates and saddles, with protons passing directly or by way of the other molecules. It kept only paths on which the named etchant breaks the named bond, though a water may bind the centre too, and which leave the cluster's other bonds whole. So an attack by another of the molecules, on another bond or on a capping group may be faster. Most of that search ran on a quicker network that we taught to copy the potential, which then refined the lowest. All structures are closed shells, so no path by way of radicals, or of the solid's own electrons and holes, was searched.", "structures_and_vibrations": "B3LYP-D4 in PySCF, in a C-PCM continuum of water with SMD's radii (but at least 2 Å for metals), then converged the lowest candidates, followed each saddle downhill to both its ends by relaxations in short steps, and gave the vibrations, by differences of its forces. Its basis is def2-SVP on H to F, and def2-TZVP on heavier atoms without the main groups' f functions, with diffuse functions on N, chalcogens and halogens. Every structure, vibration and energy here is from DFT or beyond. ", "energies": "Final energies are single points by PySCF, in the def2-TZVPD basis with density fitting, in SMD's continuum of water at 25 °C, with SMD18's radii for Br and I and at least 2 Å for each metal. Elements past Kr have def2's scalar-relativistic core potentials, and there is no other relativity, no spin–orbit coupling and no counterpoise correction. The second continuum is C-PCM, with 1.2 times the van der Waals radii (1.32 Å for H, and at least 2.4 Å for metals) and no surface tensions. The values in a vacuum are on the same structures. There most ions with two or more negative charges don't bind their last electrons, which only the basis holds in. CCSD(T) is a composite estimate of its basis limit in a vacuum, with ωB97M-V's solvation energy added: Hartree–Fock in quadruple zeta, MP2's correlation extrapolated from triple and quadruple zeta (both by PySCF), and Psi4's DLPNO-CCSD(T) less its local MP2 in triple zeta, with its normal cut-offs, but for a tight one on pairs and looser ones on triples. The bases are jun-cc-pV(n+d)Z for H, B to F and Al to Cl, cc-pwCVnZ for the d block, and aug-cc-pwCVnZ less its highest diffuse shell for the heavier p block, with core potentials from Cu on. The d block's outer cores and the heavier p block's d shells are correlated, and other cores are frozen. On 14 small reactions of ours, the local approximation was 0.014 eV (0.6% of their mean size) from canonical CCSD(T) on average, and at most 0.04 eV (3%), and bound every complex a little too weakly.", "charges_and_bond_orders": "Charges, Wiberg's bond orders (both in intrinsic atomic orbitals) and frontier levels are ωB97M-V's in SMD. Atoms are numbered by their lines in that point's own structure, and angles are in degrees.", "free_energies": "A free energy adds to each method's energy the zero-point and thermal terms of a rigid rotor and harmonic oscillator, with Grimme's free-rotor entropy for soft modes, at 1 mol/L. Each state is the lowest arrangement that was found for it, with no symmetry number or entropy of conformers, so values are for one bond. Changes of conformer and of hydrogen bonds, the moves of protons away from an intermediate's centre or within the reactants' and products' complexes, and a metal's uptake of water are all taken to be fast.", "barriers_and_rates": "The barrier is the largest rise in free energy along the path, from the separate reactants, their complex, or any intermediate that is reached before that rise's top. B3LYP-D4, with estimated thermal terms, judges which minima off the path are so reached. But where such a minimum seemed deep enough to raise the barrier, and its way in lay within about 30 kJ/mol of that top, ωB97M-V at 25 °C settles it for all methods. Every method's barrier is along the path that is lowest by ωB97M-V, which needn't be its own lowest. Rates are Eyring's, with no tunnelling or recrossing. The continuum is that of pure water at 25 °C at every temperature, which is a rough stand-in for a hot or concentrated bath, and its own entropy is counted in the energy. Bringing molecules together costs a gas's entropy here, so a barrier from the separate reactants probably grows too fast with temperature, by roughly 15 kJ/mol in 100 K, and these rates give no reliable activation energy."}, "known_errors": "These calculations missed their check against measurements, in every method. On 31 measured rates of molecules in water, ωB97M-V's barriers are 13 kJ/mol (17%) off on average, which is over a hundredfold in rate. It orders 49 of 53 clearly different pairs of molecules' rates rightly, but its differences are about as far off as the measured ones are large. Against 19 etch rates of Si, Ge and their compounds, each taken as one site's barrier, it's 27 kJ/mol (30%) off, and orders only 16 of 21 clear pairs rightly, so it doesn't predict selectivities. Its 22 activation energies are 30 kJ/mol (51%) too low on average. No molecule tested an oxidation, fluoride's attack on Si, or any bond of Si or Ge but Si–O, and nothing tested HfO₂, ZrO₂, a low-k film or any III–V compound but AlN. For Si–Si and Si–H bonds, ωB97M-V's barriers are 4 kJ/mol (5%) off on average against five etch rates of silicon, in baths with no oxidant. Water's own path also runs in such a bath, so a barrier above water's doesn't mean that this etchant slows the step. In our own tests, three new searches in place of the one, with an earlier and less thorough way of following them up, moved 102 barriers by 4 kJ/mol (6%) on average, 13 of them by over 10, and by at most 26. Converging and vibrating the structures again in a triple-zeta basis on every atom moved 21 smaller cases' barriers by 1.2 kJ/mol (1.4%) on average, and by at most 4. The forces leave out the grid's response. Adding it, on a finer grid, moved 34 structures' free energies by 0.3 kJ/mol on average (0.4% of a typical barrier), and by at most 3.", "separate_reactants": {"about": "The zero of every level is the cluster alone at 1 mol/L, and the etchant together with its waters at 1 mol/L, each in the continuum.", "cluster": {"centre": "Si2", "centre's_charge": 1.9, "centre's_neighbours": [{"atoms": "Si2–H5", "group": "H, which leaves", "length_ang": 1.453, "bond_order": 0.87, "charge": -0.18}, {"atoms": "Si2–F1", "group": "F", "length_ang": 1.59, "bond_order": 0.66, "charge": -0.57, "hydrogen_bonds_accepted": 0, "angle_from_the_leaving_atom": 112}, {"atoms": "Si2–F3", "group": "F", "length_ang": 1.59, "bond_order": 0.66, "charge": -0.57, "hydrogen_bonds_accepted": 0, "angle_from_the_leaving_atom": 112}, {"atoms": "Si2–F4", "group": "F", "length_ang": 1.59, "bond_order": 0.66, "charge": -0.57, "hydrogen_bonds_accepted": 0, "angle_from_the_leaving_atom": 112}], "highest_filled_eV": -13.462, "lowest_empty_eV": 1.014}, "etchant_with_its_waters": {"molecules": "H₃PO₄ + 4 H₂O", "highest_filled_eV": -11.133}}, "mechanism": "associative: the centre takes a new group, and the bond breaks afterwards", "lowest_path_found": [{"point": "the reactants' complex", "molecules": "H₃PO₄ + SiHF₃ + 4 H₂O", "free_energy_at_25_C_kJ_per_mol": {"ωB97M-V": 29.3, "PBE0-D3(BJ)": 30.1, "r²SCAN-D4": 27.3, "LC-ωPBE-D3(BJ)": 32.3, "ωB97M-V in C-PCM": 36.7}, "energy_without_thermal_terms_by_ωB97M-V_kJ_per_mol": -25.1, "centre": "Si2", "centre's_charge": 1.86, "centre's_neighbours": [{"atoms": "Si2–H5", "group": "H, which leaves", "length_ang": 1.449, "bond_order": 0.87, "charge": -0.18}, {"atoms": "Si2–F1", "group": "F", "length_ang": 1.601, "bond_order": 0.64, "charge": -0.58, "hydrogen_bonds_accepted": 0, "angle_from_the_leaving_atom": 108}, {"atoms": "Si2–F3", "group": "F", "length_ang": 1.591, "bond_order": 0.66, "charge": -0.57, "hydrogen_bonds_accepted": 0, "angle_from_the_leaving_atom": 116}, {"atoms": "Si2–F4", "group": "F", "length_ang": 1.594, "bond_order": 0.65, "charge": -0.57, "hydrogen_bonds_accepted": 0, "angle_from_the_leaving_atom": 115}]}, {"point": "saddle 1", "what": "Between the two ends of its descents, Si2–O12 forms and H22 moves from O12 to O13.", "unstable_mode_per_cm": "125i", "that_mode_mostly_changes": ["Si2–O12"], "free_energy_at_25_C_kJ_per_mol": {"ωB97M-V": 54.6, "PBE0-D3(BJ)": 59.4, "r²SCAN-D4": 55.3, "LC-ωPBE-D3(BJ)": 58.5, "ωB97M-V in C-PCM": 55.5}, "energy_without_thermal_terms_by_ωB97M-V_kJ_per_mol": 4.6, "centre": "Si2", "centre's_charge": 1.81, "centre's_neighbours": [{"atoms": "Si2–H5", "group": "H, which leaves", "length_ang": 1.451, "bond_order": 0.86, "charge": -0.19}, {"atoms": "Si2–F1", "group": "F", "length_ang": 1.604, "bond_order": 0.64, "charge": -0.58, "hydrogen_bonds_accepted": 0, "angle_from_the_leaving_atom": 119}, {"atoms": "Si2–F3", "group": "F", "length_ang": 1.613, "bond_order": 0.61, "charge": -0.57, "hydrogen_bonds_accepted": 1, "angle_from_the_leaving_atom": 120}, {"atoms": "Si2–F4", "group": "F", "length_ang": 1.627, "bond_order": 0.6, "charge": -0.6, "hydrogen_bonds_accepted": 0, "angle_from_the_leaving_atom": 102}, {"atoms": "Si2–O12", "group": "OH₂", "length_ang": 2.277, "bond_order": 0.22, "charge": -0.7, "hydrogen_bonds_accepted": 1, "angle_from_the_leaving_atom": 81}], "other_changing_bonds": [{"atoms": "O12–H22", "length_ang": 1.022, "bond_order": 0.67}, {"atoms": "O13–H22", "length_ang": 1.567, "bond_order": 0.17}]}, {"point": "intermediate 1", "what": "an adduct", "molecules": "SiH₂OF₃⁻ + H₄PO₄⁺ + 3 H₂O", "free_energy_at_25_C_kJ_per_mol": {"ωB97M-V": 12.1, "PBE0-D3(BJ)": 9.3, "r²SCAN-D4": 2.7, "LC-ωPBE-D3(BJ)": 6.9, "ωB97M-V in C-PCM": 14.2}, "energy_without_thermal_terms_by_ωB97M-V_kJ_per_mol": -38.9, "centre": "Si2", "centre's_charge": 1.75, "centre's_neighbours": [{"atoms": "Si2–H5", "group": "H, which leaves", "length_ang": 1.469, "bond_order": 0.83, "charge": -0.23}, {"atoms": "Si2–F1", "group": "F", "length_ang": 1.739, "bond_order": 0.47, "charge": -0.63, "hydrogen_bonds_accepted": 1, "angle_from_the_leaving_atom": 91}, {"atoms": "Si2–F3", "group": "F", "length_ang": 1.722, "bond_order": 0.48, "charge": -0.62, "hydrogen_bonds_accepted": 1, "angle_from_the_leaving_atom": 92}, {"atoms": "Si2–F4", "group": "F", "length_ang": 1.64, "bond_order": 0.59, "charge": -0.6, "hydrogen_bonds_accepted": 0, "angle_from_the_leaving_atom": 119}, {"atoms": "Si2–O13", "group": "OH", "length_ang": 1.689, "bond_order": 0.67, "charge": -0.85, "hydrogen_bonds_accepted": 1, "angle_from_the_leaving_atom": 123}]}, {"point": "saddle 2", "what": "Between the two ends of its descents, Si2–H5 breaks and H17 moves from O7 to H5.", "unstable_mode_per_cm": "656i", "that_mode_mostly_changes": ["O7–H17", "H5–H17"], "free_energy_at_25_C_kJ_per_mol": {"ωB97M-V": 72.8, "PBE0-D3(BJ)": 63.9, "r²SCAN-D4": 51.0, "LC-ωPBE-D3(BJ)": 68.5, "ωB97M-V in C-PCM": 70.9}, "energy_without_thermal_terms_by_ωB97M-V_kJ_per_mol": 30.2, "centre": "Si2", "centre's_charge": 1.97, "centre's_neighbours": [{"atoms": "Si2–H5", "group": "H₂, which leaves", "length_ang": 1.697, "bond_order": 0.34, "charge": -0.22}, {"atoms": "Si2–F1", "group": "F", "length_ang": 1.62, "bond_order": 0.61, "charge": -0.59, "hydrogen_bonds_accepted": 0, "angle_from_the_leaving_atom": 87}, {"atoms": "Si2–F3", "group": "F", "length_ang": 1.651, "bond_order": 0.57, "charge": -0.62, "hydrogen_bonds_accepted": 0, "angle_from_the_leaving_atom": 175}, {"atoms": "Si2–F4", "group": "F", "length_ang": 1.62, "bond_order": 0.6, "charge": -0.59, "hydrogen_bonds_accepted": 0, "angle_from_the_leaving_atom": 81}, {"atoms": "Si2–O14", "group": "OH", "length_ang": 1.643, "bond_order": 0.73, "charge": -0.88, "hydrogen_bonds_accepted": 1, "angle_from_the_leaving_atom": 87}], "other_changing_bonds": [{"atoms": "H5–H17", "length_ang": 0.94, "bond_order": 0.46}, {"atoms": "O7–H17", "length_ang": 1.311, "bond_order": 0.33}]}, {"point": "the products' complex", "molecules": "SiH₂O₂F₃⁻ + H₃PO₄ + H₃O⁺ + H₂ + H₂O", "free_energy_at_25_C_kJ_per_mol": {"ωB97M-V": -62.1, "PBE0-D3(BJ)": -56.4, "r²SCAN-D4": -73.7, "LC-ωPBE-D3(BJ)": -61.7, "ωB97M-V in C-PCM": -58.7}, "energy_without_thermal_terms_by_ωB97M-V_kJ_per_mol": -103.6, "centre": "Si2", "centre's_charge": 2.02, "centre's_neighbours": [{"atoms": "Si2–H5", "group": "H₂, which leaves", "length_ang": 4.116, "bond_order": 0, "charge": -0.01}, {"atoms": "Si2–F1", "group": "F", "length_ang": 1.634, "bond_order": 0.6, "charge": -0.6, "hydrogen_bonds_accepted": 0}, {"atoms": "Si2–F3", "group": "F", "length_ang": 1.697, "bond_order": 0.52, "charge": -0.65, "hydrogen_bonds_accepted": 0}, {"atoms": "Si2–F4", "group": "F", "length_ang": 1.7, "bond_order": 0.49, "charge": -0.62, "hydrogen_bonds_accepted": 1}, {"atoms": "Si2–O13", "group": "OH", "length_ang": 1.682, "bond_order": 0.66, "charge": -0.86, "hydrogen_bonds_accepted": 1}, {"atoms": "Si2–O14", "group": "OH", "length_ang": 1.679, "bond_order": 0.67, "charge": -0.85, "hydrogen_bonds_accepted": 1}]}], "barrier": {"at_25_C_kJ_per_mol": {"ωB97M-V": 72.8, "PBE0-D3(BJ)": 63.9, "r²SCAN-D4": 59.6, "LC-ωPBE-D3(BJ)": 68.5, "ωB97M-V in C-PCM": 70.9}, "range_over_the_methods_kJ_per_mol": 13.2, "that_range_as_percent_of_ωB97M-V's_barrier": 18, "by_ωB97M-V_it_runs": "from the separate reactants to saddle 2", "its_parts_by_ωB97M-V_kJ_per_mol": {"energy_in_a_vacuum": 33.7, "the_continuum": -3.4, "zero_point_energy": -6.6, "thermal_enthalpy": 1.0, "minus_T_times_entropy": 48.1}, "the_same_rise_by_the_structures'_B3LYP-D4_kJ_per_mol": 71.2}, "rates": [{"celsius": 25, "barrier_by_ωB97M-V_kJ_per_mol": 72.8, "log10_of_the_rate_per_second_with_1_mol_per_L_of_etchant": {"ωB97M-V": 0.0, "PBE0-D3(BJ)": 1.6, "r²SCAN-D4": 2.4, "LC-ωPBE-D3(BJ)": 0.8, "ωB97M-V in C-PCM": 0.4}, "log10_of_the_dilute_rate_constant_from_the_separate_reactants_by_ωB97M-V_L_per_mol_s": 0.0}, {"celsius": 80, "barrier_by_ωB97M-V_kJ_per_mol": 82.5, "log10_of_the_rate_per_second_with_1_mol_per_L_of_etchant": {"ωB97M-V": 0.7, "PBE0-D3(BJ)": 2.0, "r²SCAN-D4": 3.4, "LC-ωPBE-D3(BJ)": 1.3, "ωB97M-V in C-PCM": 0.9}}, {"celsius": 160, "barrier_by_ωB97M-V_kJ_per_mol": 96.7, "log10_of_the_rate_per_second_with_1_mol_per_L_of_etchant": {"ωB97M-V": 1.3, "PBE0-D3(BJ)": 2.4, "r²SCAN-D4": 3.7, "LC-ωPBE-D3(BJ)": 1.8, "ωB97M-V in C-PCM": 1.5}}], "other_minima": [{"point": "intermediate 2", "what": "an adduct", "molecules": "SiH₄PO₄F₃ + 4 H₂O", "free_energy_at_25_C_kJ_per_mol": {"ωB97M-V": 5.4, "PBE0-D3(BJ)": 0.8, "r²SCAN-D4": -4.3, "LC-ωPBE-D3(BJ)": 0.5, "ωB97M-V in C-PCM": 7.7}, "energy_without_thermal_terms_by_ωB97M-V_kJ_per_mol": -48.9, "centre": "Si2", "centre's_charge": 1.76, "centre's_neighbours": [{"atoms": "Si2–H5", "group": "H, which leaves", "length_ang": 1.468, "bond_order": 0.84, "charge": -0.23}, {"atoms": "Si2–F1", "group": "F", "length_ang": 1.721, "bond_order": 0.48, "charge": -0.62, "hydrogen_bonds_accepted": 1, "angle_from_the_leaving_atom": 90}, {"atoms": "Si2–F3", "group": "F", "length_ang": 1.718, "bond_order": 0.48, "charge": -0.63, "hydrogen_bonds_accepted": 1, "angle_from_the_leaving_atom": 90}, {"atoms": "Si2–F4", "group": "F", "length_ang": 1.635, "bond_order": 0.61, "charge": -0.6, "hydrogen_bonds_accepted": 0, "angle_from_the_leaving_atom": 124}, {"atoms": "Si2–O11", "group": "O(P)", "length_ang": 1.699, "bond_order": 0.6, "charge": -0.96, "hydrogen_bonds_accepted": 0, "angle_from_the_leaving_atom": 121}]}], "net_reaction": {"about": "That bond's reaction with the neutral reagent, between separate molecules in the continuum with no explicit water, each at 1 mol/L but for water, which is pure. Against eight measured equilibria, ωB97M-V's net reactions are 28 kJ/mol (109%) too favourable for the four in which HF replaces a borate's OH, and 6 (47%) off on average for the rest.", "smiles": "F[SiH](F)F + O >> O[Si](F)(F)F + [H][H]", "free_energy_at_25_C_kJ_per_mol": {"ωB97M-V": -84.9, "PBE0-D3(BJ)": -79.1, "r²SCAN-D4": -93.1, "LC-ωPBE-D3(BJ)": -80.9, "CCSD(T)": -85.4, "ωB97M-V in C-PCM": -92.8}, "energy_without_thermal_terms_by_ωB97M-V_kJ_per_mol": -71.4}, "other_saddles_or_held_points": {"about": "These are the structures' own B3LYP-D4 energies, with no thermal terms, above the reactants' complex. None is on the paths above.", "list": [{"between": ["the reactants' complex", "intermediate 2"], "is_a_saddle": false, "energy_kJ_per_mol": 10.4, "changing_bonds_ang": ["Si–O 3.37"]}, {"between": ["the reactants' complex", "an adduct"], "is_a_saddle": false, "energy_kJ_per_mol": 14.8, "changing_bonds_ang": ["Si–O 3.37"]}, {"between": ["an adduct", "an adduct"], "is_a_saddle": true, "energy_kJ_per_mol": 26.5, "changing_bonds_ang": ["O–H 1.18", "O–H 1.25"]}, {"between": ["the reactants' complex", "an adduct"], "is_a_saddle": true, "energy_kJ_per_mol": 40.2, "changing_bonds_ang": ["Si–O 2.80", "Si–O 1.96"]}, {"between": ["the products' complex", "an adduct"], "is_a_saddle": true, "energy_kJ_per_mol": 55.2, "changing_bonds_ang": ["Si–H 1.72", "H–H 0.90", "O–H 1.05", "O–H 1.40", "O–H 1.46"]}, {"between": ["the products' complex", "an adduct"], "is_a_saddle": true, "energy_kJ_per_mol": 69.8, "changing_bonds_ang": ["Si–H 1.69", "H–H 0.93", "O–H 1.32", "O–H 1.06", "O–H 1.44"]}, {"between": ["the products' complex", "an adduct"], "is_a_saddle": true, "energy_kJ_per_mol": 70.1, "changing_bonds_ang": ["Si–H 1.68", "H–H 0.95", "O–H 1.02", "O–H 1.29", "O–H 1.55"]}]}, "starts_in_the_search": 7878, "series": ["Si–H, with F or SiH₃ on the centre, in which what changes is the number of SiH₃ groups on the centre", "Si–H, with F or GeH₃ on the centre, in which what changes is the number of GeH₃ groups on the centre", "Si–H, with H or F on the centre, in which what changes is the number of F groups on the centre", "Si–H, with OH or F on the centre, in which what changes is the number of F groups on the centre", "SiF₃–H with each etchant"], "structures_ang": {"the separate cluster": ["F 0.373 0.814 1.287", "Si -0.049 0.029 -0.030", "F 1.242 -0.058 -0.954", "F -0.407 -1.457 0.408", "H -1.159 0.673 -0.711"], "the reactants' complex": ["F -3.940 -1.908 1.391", "Si -2.763 -1.432 0.416", "F -1.834 -2.717 0.276", "F -1.984 -0.328 1.261", "H -3.357 -0.953 -0.816", "O 0.751 -0.263 2.410", "O 0.650 0.856 -2.763", "P -0.750 0.691 -2.070", "O -0.894 1.822 -0.982", "O -1.866 0.749 -3.034", "O -0.735 -0.695 -1.306", "O 2.606 0.816 -1.081", "O 0.969 1.982 0.851", "O 1.376 -1.422 0.022", "H 1.270 -0.378 3.222", "H -0.170 -0.447 2.659", "H 1.462 0.864 -2.136", "H -0.183 1.876 -0.264", "H 0.111 -0.970 -0.813", "H 2.437 -0.084 -0.728", "H 2.222 1.393 -0.383", "H 0.892 1.252 1.514", "H 0.993 2.810 1.354", "H 1.207 -1.134 0.952", "H 1.529 -2.379 0.051"], "saddle 1": ["F 1.617 2.342 -1.596", "Si 0.672 1.092 -1.935", "F 0.939 -0.153 -0.945", "F 1.469 0.533 -3.238", "H -0.656 1.333 -2.470", "O -2.599 -1.862 -0.699", "O 2.480 -0.564 1.443", "P 1.490 0.161 2.442", "O 2.441 0.236 3.696", "O 1.332 1.651 1.973", "O 0.204 -0.543 2.654", "O -0.356 1.845 -0.049", "O -1.953 0.138 1.039", "O -0.871 -1.818 -2.841", "H -2.168 -0.612 0.428", "H -1.969 -1.892 -1.459", "H 2.136 -0.631 0.531", "H 2.014 0.530 4.520", "H 0.675 1.802 1.222", "H -0.779 2.713 -0.157", "H -1.213 -2.320 -3.598", "H -1.074 1.209 0.306", "H -1.261 -0.202 1.651", "H -2.545 -2.739 -0.291", "H -0.027 -2.248 -2.627"], "intermediate 1": ["F 2.673 2.075 1.314", "Si 2.742 0.824 0.108", "F 2.723 -0.438 -1.063", "F 2.356 -0.271 1.267", "H 4.156 1.117 -0.160", "O -3.445 -2.298 -1.727", "O -0.859 0.564 -1.144", "P -1.559 0.059 0.150", "O -0.778 -1.138 0.732", "O -3.009 -0.303 -0.226", "O -1.700 1.153 1.221", "O 0.856 -2.371 -0.703", "O 1.469 1.561 -0.724", "O 0.213 2.094 2.562", "H -3.373 -3.130 -1.231", "H -2.785 -2.371 -2.437", "H 0.093 0.920 -1.033", "H -0.113 -1.664 0.103", "H -3.161 -1.121 -0.843", "H 1.568 -1.726 -0.918", "H 0.471 -2.632 -1.555", "H 1.225 2.433 -0.375", "H -0.863 1.519 1.732", "H 1.101 2.133 2.145", "H -0.001 3.009 2.805"], "saddle 2": ["F -0.424 2.643 -1.353", "Si 0.232 1.403 -2.164", "F -0.915 1.427 -3.352", "F 1.453 1.791 -3.156", "H 1.490 1.459 -1.027", "O -2.745 0.393 0.170", "O 0.906 1.158 1.125", "P 0.429 -0.194 1.620", "O 0.714 -1.290 0.531", "O -1.076 -0.198 2.001", "O 1.116 -0.662 2.926", "O -2.407 -1.240 -2.060", "O 3.671 -0.740 2.937", "O 0.005 -0.158 -1.708", "H -2.706 -0.218 -0.602", "H -3.659 0.355 0.492", "H 1.214 1.332 -0.138", "H 2.143 -0.689 2.934", "H -1.751 0.036 1.253", "H -2.478 -2.202 -1.944", "H -2.924 -1.035 -2.856", "H 4.054 -0.184 3.635", "H 4.003 -1.635 3.116", "H -0.848 -0.595 -1.984", "H 0.503 -0.956 -0.397"], "the products' complex": ["F 0.024 -3.047 2.147", "Si 0.738 -1.741 1.474", "F 2.236 -2.233 2.103", "F -0.769 -1.253 0.856", "H -0.614 -2.779 -2.272", "O -1.816 -0.082 -1.337", "O -0.168 4.090 0.715", "P -0.204 2.546 0.393", "O -1.571 2.354 -0.355", "O 0.967 2.053 -0.391", "O -0.311 1.947 1.825", "O 0.755 -0.038 -1.822", "O 1.317 -1.857 -0.101", "O 0.802 -0.302 2.338", "H -1.686 -0.663 -0.558", "H -0.247 -0.100 -1.883", "H -0.183 4.677 -0.061", "H -1.729 1.445 -0.760", "H -0.856 -3.348 -2.714", "H 0.906 0.830 -1.285", "H 1.016 -0.796 -1.184", "H -2.586 -0.413 -1.825", "H 2.239 -2.154 -0.169", "H 1.604 -0.177 2.869", "H 0.134 1.042 1.997"], "intermediate 2": ["F 0.789 0.561 2.374", "Si -0.789 0.059 1.903", "F -2.375 -0.404 1.431", "F -1.184 1.622 1.625", "H -0.963 -0.615 3.195", "O 3.132 -0.171 -1.020", "O 1.106 -1.526 -1.464", "P -0.263 -1.104 -0.915", "O -1.171 -2.327 -1.141", "O -0.874 0.106 -1.651", "O -0.098 -0.757 0.583", "O -3.530 -2.161 -0.265", "O 2.156 1.867 0.439", "O 0.217 2.336 -1.401", "H 1.974 -0.939 -1.253", "H 3.775 -0.675 -0.496", "H 2.865 0.602 -0.453", "H -2.160 -2.291 -0.812", "H -0.416 1.055 -1.537", "H -3.335 -1.547 0.475", "H -3.828 -2.986 0.152", "H 2.723 2.587 0.758", "H 1.737 1.471 1.234", "H -0.415 2.985 -1.052", "H 0.925 2.252 -0.709"]}, "run_times": ["search by a learned potential (OrbMol-v2) plus a model of solvation (25 atoms): 960 s on 32 vCPUs (Intel Xeon).", "convergence of saddles, with the descents to their ends, by B3LYP-D4 in C-PCM water, in PySCF, 9 runs (25 atoms): 399 to 1,169 s each on 8 vCPUs (AMD EPYC, Intel Xeon).", "relaxation of the lowest candidates by B3LYP-D4 in C-PCM water, in PySCF, 8 runs (20 to 25 atoms): 180 to 586 s each on 8 vCPUs (AMD EPYC, Intel Xeon).", "vibrations by B3LYP-D4 in C-PCM water, in PySCF, 9 runs (20 to 25 atoms): 343 to 1,145 s each on 16 vCPUs (AMD EPYC, Intel Xeon).", "def2-TZVPD single points in PySCF, in four functionals in SMD water, and in ωB97M-V also in C-PCM and a vacuum, 18 runs (2 to 25 atoms): 5 to 1,513 s each on 4 vCPUs (AMD EPYC, Intel Xeon).", "search by a learned potential (OrbMol-v2) plus a model of solvation, 4 runs (2 to 6 atoms): 10 to 93 s each on 4 vCPUs (AMD EPYC).", "relaxation of the lowest candidates by B3LYP-D4 in C-PCM water, in PySCF, 4 runs (2 to 6 atoms): 12 to 17 s each on 4 vCPUs (AMD EPYC).", "vibrations by B3LYP-D4 in C-PCM water, in PySCF, 4 runs (2 to 6 atoms): 4 to 37 s each on 4 vCPUs (AMD EPYC).", "search by a learned potential (OrbMol-v2) plus a model of solvation (20 atoms): 636 s on 16 vCPUs (Intel Xeon)."]}